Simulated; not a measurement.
{"material": "amorphous Al₄₀Zn₃₇Si₂₃ oxide", "family": "silicate glasses and oxynitrides", "design": {"base": "Al", "second": "Si", "second_percent": 23, "third": "Zn", "third_percent": 37, "fourth": null, "fourth_percent": 0, "nitrogen": 0}, "nominal_atomic_percent": {"Al": 16.46, "O": 58.85, "Si": 9.47, "Zn": 15.23}, "method": "One cell of this glass, which learned potentials quenched from the melt and DFT then relaxed. One cell's values scatter about the glass's. Springs kept the hot anions from pairing. So fast a quench leaves more disorder than a real glass has, and the composition may really crystallise or unmix. VASP then calculated the cells in r²SCAN+rVV10 at one k-point, without spin. A cell counts as relaxed if no force is over 0.15 eV/Å. A learned potential proposes how the ions follow a strain or a field, and directions in which it slides are pinned. That can leave one cell's modulus a fifth too high. The moduli are Voigt's averages, an upper bound. Neighbours are counted within 1.32 times the cation's usual distance to its three nearest anions, and their means are over the cations. The mean bond length averages each kind of bond's median. The formation energy is from the elements' crystals and molecules, whose runs had their own cutoff and k-meshes, with no correction. The electrons' responses are plain r²SCAN's. The spectrum is of independent electrons on a finer mesh, with the empty bands raised by HSE06's shift. Tauc's line is fitted where α is 30,000 to 200,000 per cm, and no gap is given where it ends well below the cells' lowest transitions. The index is at 633 nm, from ε∞ in a finite field, with that spectrum's dispersion.", "check_against_measurements": {"summary": "Against measurements on dense films and bulk glasses of oxides and oxynitrides, this method's mean error, and its root-mean-square error in a change, were: density 1% low and 5% (45 cases); Young's modulus 18% low and 21% (29 cases); index 1% high and 3% (34 cases); dielectric constant κ 3% low and 37% (76 cases); Tauc gap 13% low and 23% (31 cases, and 1 with no value). Over amorphous materials of all sorts, they were 1% high and 2% for 50 bond lengths, and 1% high and 13% for 53 coordination numbers. No formation energy or thermal conductivity was compared.", "properties": {"density": {"bar": "met", "least_change_taken_as_resolved": "12%"}, "Young's modulus": {"bar": "missed, with an error in a change of 21% (23% among films), against a bar of 11% and 64% for predicting no change", "least_change_taken_as_resolved": "26%"}, "refractive index": {"bar": "missed, with an error in a change of 4.1% among films, against a bar of 3.5% and 19% for predicting no change", "least_change_taken_as_resolved": "7%"}, "dielectric constant κ": {"bar": "missed, with an error in a change of 37% (45% among films), against a bar of 15% and 90% for predicting no change", "least_change_taken_as_resolved": "45%"}, "Tauc gap": {"bar": "missed, with an error in a change of 23%, against a bar of 9% and 39% for predicting no change", "least_change_taken_as_resolved": "26%"}, "mean bond length": {"bar": "missed, with an error in a change of 2.7% among films, against a bar of 2% and 22% for predicting no change", "least_change_taken_as_resolved": "4%"}, "mean coordination number": {"bar": "missed, with an error in a change of 13% (15% among films), against a bar of 10% and 69% for predicting no change", "least_change_taken_as_resolved": "17%"}}}, "atoms_in_the_cell": {"Al": 16, "O": 57, "Si": 9, "Zn": 15}, "density_g_per_cm3": 3.799, "youngs_modulus_gpa": 114.479, "mean_coordination": 4.25, "mean_bond_length_angstrom": 1.828, "formation_energy_ev_per_atom": -2.653, "static_dielectric_constant": 9.389, "refractive_index": 1.722, "bulk_modulus_gpa": 89.406, "shear_modulus_gpa": 44.489, "electronic_dielectric_constant": 2.909, "hse06_gap_between_levels_at_gamma_ev": 4.213, "failures": [], "structure_from_the_learned_potential": {"cubic_cell_side_angstrom": 10.423, "positions_angstrom": {"Al": [[8.54, 7.455, 2.907], [2.821, 6.098, 5.398], [2.065, 6.429, 8.633], [2.898, 3.741, 3.12], [8.065, 4.879, 4.641], [5.002, 2.145, 7.817], [4.495, 1.118, 2.788], [8.194, 8.987, 5.746], [6.738, 3.415, 9.488], [2.95, 6.045, 1.396], [7.738, 6.35, 9.65], [5.573, 2.952, 5.044], [5.977, 5.293, 7.169], [2.808, 0.131, 7.009], [5.907, 7.07, 4.897], [7.534, 1.206, 6.736]], "O": [[3.62, 4.008, 1.423], [9.447, 4.43, 5.704], [3.063, 4.474, 4.758], [10.251, 0.95, 9.502], [7.058, 3.477, 4.205], [4.143, 9.351, 6.866], [0.216, 3.894, 8.646], [4.154, 7.067, 4.666], [4.975, 0.56, 8.948], [8.996, 8.02, 4.53], [0.434, 9.903, 3.446], [6.477, 8.557, 5.576], [1.966, 2.238, 3.013], [6.753, 5.097, 8.779], [4.689, 6.283, 1.361], [1.709, 10.09, 0.595], [7.334, 10.209, 7.805], [4.111, 1.51, 1.068], [10.124, 7.363, 1.994], [9.64, 8.878, 6.837], [1.848, 5.19, 2.594], [0.139, 3.796, 0.91], [8.096, 0.238, 5.259], [6.579, 7.031, 3.205], [8.269, 7.489, 8.484], [6.205, 3.225, 0.842], [6.868, 5.742, 5.659], [3.979, 10.229, 3.833], [6.754, 2.318, 8.107], [8.432, 3.04, 9.905], [5.152, 3.82, 6.597], [4.507, 2.635, 3.672], [8.06, 9.199, 2.316], [3.445, 1.784, 7.059], [2.421, 5.431, 7.131], [4.999, 6.734, 7.148], [3.112, 7.799, 8.635], [5.641, 8.514, 8.967], [2.05, 0.096, 8.593], [7.202, 6.938, 0.758], [9.068, 2.093, 6.791], [4.68, 3.2, 9.369], [9.207, 5.526, 10.092], [0.006, 8.796, 9.429], [8.872, 5.651, 3.332], [5.862, 1.431, 5.952], [1.66, 10.239, 5.789], [9.859, 2.275, 4.173], [7.074, 10.296, 0.049], [1.999, 5.943, 10.302], [5.517, 8.806, 1.599], [0.406, 6.775, 8.006], [0.992, 2.824, 6.324], [6.233, 0.738, 2.494], [8.841, 1.551, 1.955], [1.325, 6.929, 5.035], [2.565, 7.713, 2.001]], "Si": [[9.734, 3.999, 9.979], [4.484, 8.084, 7.877], [6.768, 9.863, 1.664], [9.751, 7.992, 8.174], [9.938, 2.839, 5.638], [4.573, 3.04, 0.58], [0.866, 10.137, 9.643], [6.293, 10.004, 8.997], [5.92, 7.182, 1.685]], "Zn": [[0.318, 5.09, 7.038], [9.076, 0.306, 3.558], [7.277, 2.583, 2.454], [3.438, 0.204, 10.181], [0.336, 5.883, 0.951], [0.153, 2.552, 2.339], [0.501, 8.716, 5.141], [2.836, 3.512, 6.43], [0.986, 8.824, 1.959], [0.395, 6.111, 3.566], [1.674, 0.807, 4.188], [8.672, 1.174, 0.108], [0.261, 2.057, 8.019], [3.539, 8.426, 3.376], [5.307, 10.066, 5.34]]}}, "structure_relaxed_by_dft": {"cubic_cell_side_angstrom": 10.405, "positions_angstrom": {"Al": [[8.518, 7.444, 2.912], [2.82, 6.084, 5.412], [2.068, 6.401, 8.639], [2.895, 3.726, 3.136], [8.047, 4.874, 4.615], [4.994, 2.146, 7.804], [4.48, 1.121, 2.787], [8.184, 8.971, 5.754], [6.731, 3.41, 9.467], [2.943, 6.003, 1.407], [7.721, 6.344, 9.625], [5.563, 2.945, 5.039], [5.964, 5.278, 7.155], [2.806, 0.117, 7.006], [5.888, 7.06, 4.899], [7.517, 1.209, 6.724]], "O": [[3.616, 4.01, 1.443], [9.458, 4.455, 5.657], [3.071, 4.467, 4.763], [10.248, 0.965, 9.444], [7.055, 3.454, 4.207], [4.147, 9.336, 6.874], [0.206, 3.932, 8.554], [4.134, 7.065, 4.676], [4.98, 0.569, 8.946], [8.974, 7.973, 4.55], [0.434, 9.886, 3.458], [6.47, 8.538, 5.582], [1.973, 2.218, 3.015], [6.745, 5.089, 8.758], [4.677, 6.26, 1.35], [1.693, 10.105, 0.621], [7.344, 10.198, 7.806], [4.111, 1.513, 1.069], [10.093, 7.354, 1.999], [9.639, 8.901, 6.841], [1.83, 5.165, 2.609], [0.185, 3.755, 0.842], [8.08, 0.236, 5.253], [6.55, 7.028, 3.203], [8.252, 7.469, 8.444], [6.209, 3.222, 0.842], [6.851, 5.722, 5.646], [3.96, 10.219, 3.832], [6.745, 2.307, 8.097], [8.427, 3.041, 9.86], [5.148, 3.801, 6.595], [4.502, 2.637, 3.668], [8.035, 9.171, 2.337], [3.427, 1.772, 7.076], [2.426, 5.42, 7.133], [4.996, 6.718, 7.141], [3.107, 7.777, 8.638], [5.638, 8.495, 8.969], [2.071, 0.031, 8.591], [7.183, 6.938, 0.743], [9.023, 2.131, 6.743], [4.676, 3.208, 9.356], [9.189, 5.52, 10.076], [10.372, 8.801, 9.458], [8.83, 5.631, 3.283], [5.841, 1.426, 5.954], [1.661, 10.19, 5.791], [9.81, 2.303, 4.115], [7.075, 10.269, 0.058], [1.992, 5.909, 10.299], [5.493, 8.797, 1.59], [0.427, 6.805, 8.011], [0.996, 2.763, 6.252], [6.219, 0.746, 2.493], [8.836, 1.524, 1.92], [1.282, 6.862, 5.087], [2.558, 7.682, 2.0]], "Si": [[9.736, 4.0, 9.914], [4.479, 8.065, 7.879], [6.753, 9.849, 1.669], [9.735, 8.006, 8.175], [9.917, 2.848, 5.589], [4.571, 3.047, 0.586], [0.867, 10.126, 9.638], [6.291, 9.986, 8.992], [5.901, 7.172, 1.677]], "Zn": [[0.311, 5.186, 6.957], [9.062, 0.313, 3.55], [7.299, 2.579, 2.452], [3.436, 0.211, 10.168], [0.317, 5.881, 0.954], [0.176, 2.528, 2.288], [0.499, 8.684, 5.141], [2.817, 3.491, 6.43], [0.982, 8.805, 1.96], [0.377, 6.076, 3.574], [1.682, 0.795, 4.2], [8.659, 1.176, 0.068], [0.249, 2.076, 7.967], [3.52, 8.42, 3.372], [5.3, 10.047, 5.333]]}}, "run_times": ["melt and quench on the learned potential PET-MAD-S 1.6 (with VASP's single points, to correct its pressure), 4 runs (97 atoms): 2,780 to 3,636 s each on 16 vCPUs (AMD EPYC).", "r²SCAN+rVV10 relaxation in VASP, 6 runs (97 to 100 atoms): 471 to 1,253 s each on 16 vCPUs (AMD EPYC, Intel Xeon).", "r²SCAN response to a field in VASP, 4 runs (97 to 100 atoms): 1,346 to 1,920 s each on 16 vCPUs (AMD EPYC).", "r²SCAN+rVV10 force constants in VASP, 4 runs (97 to 100 atoms): 990 to 1,783 s each on 16 vCPUs (AMD EPYC, Intel Xeon).", "r²SCAN+rVV10 elastic constants in VASP, 6 runs (97 to 100 atoms): 1,698 to 2,386 s each on 16 vCPUs (AMD EPYC, Intel Xeon).", "HSE06 levels in VASP, 4 runs (97 to 100 atoms): 141 to 245 s each on 16 vCPUs (AMD EPYC, Intel Xeon).", "r²SCAN optical spectrum in VASP, 4 runs (97 to 100 atoms): 682 to 1,689 s each on 16 vCPUs (AMD EPYC, Intel Xeon).", "melt and quench on the learned potential PET-MAD-S 1.6 (with VASP's single points, to correct its pressure), 2 runs (100 atoms): 8,815 to 9,581 s each on 4 vCPUs (AMD EPYC)."]}